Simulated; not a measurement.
{"formula": "SrSiAs2", "space_group": "C2/c", "property": "band gap", "method": {"name": "HSE06, without phonons or spin–orbit coupling, but for the values that name the coupling", "program": "dft", "known_error": "In our tests on 150 semiconductors to which it gave 1 to 4 eV, HSE06 missed the measured gap by 0.3 eV on average, and was up to about 1 eV too narrow in ionic ones."}, "notes": ["HSE06's band edges were sought on its k-mesh, at points where the ground state's bands lie at or near their edges, and where its own levels pointed to a narrower gap. So a place that symmetry doesn't fix is usually taken from those bands, and is only rough.", "Coordinates of k are in the reciprocal axes of the conventional cell."], "structure": {"cell": {"a": 10.697, "b": 10.66, "c": 14.386, "beta": 100.5}, "sites": [["Sr", "8f", 0.0217, 0.174, 0.3927], ["Sr", "8f", 0.2064, 0.4505, 0.1181], ["Si", "8f", 0.1028, 0.1885, 0.659], ["Si", "8f", 0.1445, 0.4375, 0.8379], ["As", "4e", 0, 0.4192, 0.25], ["As", "4e", 0, 0.9435, 0.25], ["As", "8f", 0.0307, 0.3303, 0.9394], ["As", "8f", 0.1937, 0.049, 0.562], ["As", "8f", 0.2388, 0.1927, 0.2475]], "relaxed_in": "r²SCAN+rVV10", "starting_structure": "a calculated one from the Alexandria database"}, "values": {"band_gap_eV": 1.43, "gap_type": "indirect", "valence_top_at": "near k = (0.19, 0.17, −0.11)", "conduction_bottom_at": "Γ", "least_direct_gap_eV": 1.48, "least_direct_gap_at": "Γ", "band_gap_with_spin_orbit_eV": 1.42}, "ground_state": {"method": "r²SCAN+rVV10", "program": "dft", "energy_above_hull_meV_per_atom": 17, "band_gap_eV": 1.09, "magnetic_order": "none"}, "notes_on_the_results": {"notes": ["At their nearest, the two edges' k-points lie 0.15 Å⁻¹ apart.", "The gap with spin–orbit coupling is HSE06's, less the 0.01 eV that the coupling takes from the gap in r²SCAN on this structure."]}, "run_times": {"this_property": ["HSE06 single point with band energies (32 atoms, 16 k-points, bands at 4 k-points): 83 s on 32 vCPUs (Intel Xeon).", "r²SCAN single point (32 atoms, 16 k-points): 17 s on 4 vCPUs (AMD EPYC).", "r²SCAN single point (32 atoms, 50 k-points): 39 s on 16 vCPUs (Intel Xeon).", "r²SCAN single point with band energies, 2 runs (32 atoms, 16 k-points): 28 s (bands at 20 k-points) and 78 s (bands at 52 k-points) on 16 vCPUs (Intel Xeon).", "r²SCAN+SOC single point with band energies (32 atoms, 16 k-points, with a search for the band edges over many further k-points): 73 s on 16 vCPUs (Intel Xeon).", "Together these used 1.7 vCPU-hours.", "Of these, the runs added for a study of the band edges with spin–orbit coupling (methods run: r²SCAN, r²SCAN+SOC) used 59 vCPU-minutes.", "A calculation may also rest on runs that weren't added for it."]}}